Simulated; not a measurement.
{"formula": "Rb2PuCl5", "space_group": "Pnma", "property": "magnetic ground state among collinear orders", "method": {"name": "r²SCAN+U (U = 1 eV on Pu)", "program": "dft", "known_error": "Our tests don't give its error for the magnetic order of a compound of Np or Pu, and it can choose the wrong order, or give one to a crystal that really has none."}, "notes": ["The moments are spins alone, and a site's is that within a sphere whose radius is about 0.4 of its atom's shortest bond.", "The values with spin–orbit coupling rest on a further run, with no atom moved and the spins started along c. All the others leave it out. A small change in an actinide's spin doesn't show that the coupling matters little.", "The moments on plutonium are the spins alone, without the orbital moment, which opposes the spin and is usually as large or larger. The real moments on plutonium, and their order, may be quite different, or they may vanish. With five 5f electrons plutonium's real moment is about 1 μB at most, and with six it is zero, so a larger spin here doesn't mean a larger real moment.", "With spin–orbit coupling a gap in r²SCAN+U is usually too narrow, so it needn't be nearer the real one than the gap without."], "caution": "Some of these results are doubtful; see the notes after them.", "structure": {"cell": {"a": 13.127, "b": 8.994, "c": 8.182}, "sites": [["Rb", "8d", 0.1693, 0.0066, 0.0603], ["Pu", "4c", 0.0029, 0.25, 0.5653], ["Cl", "4c", 0.0102, 0.25, 0.908], ["Cl", "4c", 0.1795, 0.25, 0.3854], ["Cl", "4c", 0.3008, 0.25, 0.8473], ["Cl", "8d", 0.0714, 0.5403, 0.665]], "relaxed_in": "r²SCAN+U (U = 1 eV on Pu)", "starting_structure": "a calculated one from the Materials Project"}, "values": {"magnetic_order": "ferromagnetic", "kind_of_order_is_decided_in_this_method": false, "net_moment_μB_per_formula_unit": 5.0, "magnetisation_T": 0.24, "site_moments_μB": {"Pu": 4.73}, "with_spin_orbit": {"sizes_of_spin_moments_μB": {"Pu": 4.58}, "net_spin_moment_μB_per_formula_unit": 4.86}, "without_it_on_the_same_k_points": {"sizes_of_spin_moments_μB": {"Pu": 4.73}, "net_spin_moment_μB_per_formula_unit": 5.0}, "list_of_orders": [{"order": "parallel spins", "energy_meV_per_magnetic_atom": 0}, {"order": "spins opposed in none of the Pu–Pu pairs at 4.62 Å and half at 7.23 Å", "energy_meV_per_magnetic_atom": 0.0}, {"order": "spins opposed in none of the Pu–Pu pairs at 4.62 Å and all at 7.23 Å", "energy_meV_per_magnetic_atom": 0.1}, {"order": "spins opposed in half of the Pu–Pu pairs at 4.62 Å and none at 7.23 Å", "energy_meV_per_magnetic_atom": 0.2}, {"order": "spins opposed in all of the Pu–Pu pairs at 4.62 Å and none at 7.23 Å", "energy_meV_per_magnetic_atom": 0.4}]}, "ground_state": {"method": "r²SCAN+U", "program": "dft", "energy_above_hull_meV_per_atom": 0}, "notes_on_the_results": {"notes": ["By their coarse meshes of k-points, the list's energies can be several meV off.", "The lowest orders that were compared lie within 1 meV per magnetic atom of each other, so in this method the crystal would order only below about 10 K, if at all, unless other pairs of spins couple more strongly.", "The magnetic order is undecided, since the lowest states are too close to rank with confidence. One of them has opposed spins and no net moment, and the values are for another.", "This is the lowest state found from nine collinear starts. The list's distances and energies, per Pu, are from rougher runs with fewer k-points, on the structure relaxed from parallel spins. In the rougher runs, an opposed order at +0.5 meV per Pu has a gap in r²SCAN+U that is 0.10 eV wider than parallel spins'. The list leaves out further states, from +0.3 up.", "The electrons with a U may settle in several states, and this is the lowest that a search found in this cell.", "The ground state's band edges weren't searched for again with spin–orbit coupling, so its gap with that may be too wide."]}}